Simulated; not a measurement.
{"formula": "Mg2HgCdS4", "space_group": "I-42m", "property": "vacancy", "of": {"defect": "S vacancy", "charge": 0}, "method": {"name": "r²SCAN supercell, relaxed in a fixed cell", "program": "dft", "known_error": "In 25 pure metals the vacancy's energy was 0.3 eV from the measured one on average and up to 1.1 eV off, and five vacancies other than O's in compounds with a gap were 0.2 to 1.1 eV too low; no alloy or metallic compound was checked, and of magnetic compounds only two oxides, whose O vacancies were 0.3 and 0.9 eV too high."}, "notes": ["It is in a supercell of 64 atoms that repeats every 11.6 Å.", "In the compound the chemical potential of S is at most its element's, and wherever it is lower, the vacancy costs less by as much.", "Only the neutral defect was calculated, though in a crystal with a gap a charged one may cost less.", "The values leave out spin–orbit coupling.", "The remaining notes are on the crystal's structure and ground state.", "The gap in r²SCAN is typically 20 to 30% too narrow, by our tests."], "structure": {"cell": {"a": 5.799, "c": 11.475}, "sites": [["Mg", "4d", 0, 0.5, 0.25], ["Hg", "2a", 0, 0, 0], ["Cd", "2b", 0, 0, 0.5], ["S", "8i", 0.2479, 0.2479, 0.3673]], "relaxed_in": "r²SCAN", "starting_structure": "a calculated one from the Alexandria database"}, "values": {"formation_energy_with_its_atom_put_in_its_element_eV": 2.65, "the_same_with_no_atom_moved_eV": 3.94, "element_as": "orthorhombic S₈ (space group Fddd)", "change_of_net_moment_muB": 0.0}, "ground_state": {"method": "r²SCAN", "program": "dft", "energy_above_hull_meV_per_atom": 27, "magnetic_order": "none"}, "notes_on_the_results": {"notes": ["Relaxing moves the nearest atoms: 2 Mg by 0.15 Å outwards; 1 Cd by 0.18 Å inwards; 1 Hg by 1.16 Å inwards. The distances that shorten by 0.4 Å or more, to under 3.6 Å, are 1 Cd–Hg from 4.10 to 2.95 Å and 2 Hg–Mg from 4.08 to 3.33 Å.", "The crystal's gap in r²SCAN is 2.03 eV, and the vacancy leaves no level deep in it, and no free electrons or holes. Its filled levels lie in the valence band or near it, so any electrons that it frees lie that low, which doesn't rule out a deep donor.", "A learned potential (PET-OMat) gave DFT its first guess, and found no other low minimum by pushing the atoms around this vacancy. From the undistorted crystal, DFT reached the same energy."]}, "run_times": {"this_property": ["The learned potential PET-OMat, relaxations of a supercell with a vacancy (63 atoms, 1 defect position): 41 s on 16 vCPUs (AMD EPYC).", "r²SCAN relaxation in a fixed cell, 3 runs (9 k-points): from 37 s (64 atoms, 5 steps) to 1.9 min (63 atoms, 11 steps) on 16 vCPUs (Intel Xeon), summing to 3.5 min.", "r²SCAN single point, 6 runs (63 atoms): from 20 s (16 k-points) to 95 s (9 k-points, spin-polarised) on 16 vCPUs, summing to 5.5 min.", "r²SCAN single point, 2 runs (8 atoms): 5 s (72 k-points) and 6 s (128 k-points) on 4 vCPUs (Intel Xeon).", "Together these used 2.6 vCPU-hours.", "Its runs, timed or not, include those on the perfect crystal, but not any shared ones behind its element's energy."]}}